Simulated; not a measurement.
{"formula": "MnCN2", "space_group": "R-3m", "property": "lattice thermal conductivity", "of": {"temperature_K": 600}, "method": {"name": "the phonons' Boltzmann equation with three-phonon, four-phonon and isotope scattering but none by spins, and wave-like tunnelling between branches, on forces from r²SCAN", "program": "The DFT code, phono3py 4.13 and FourPhonon 1.3, with our own scripts for the force constants", "known_error": "In our test of r²SCAN near 300 K on 7 crystals with such strongly damped phonons, it was typically a factor of 1.4 from the measured value, and mostly too low. None of those was a metal or a magnet, or held hydrogen."}, "notes": ["The conductivity is a mean over directions, for the perfect lattice as it is at 0 K, whether or not that survives to this temperature.", "The force constants were fitted to the forces in 78 randomly displaced supercells, with Born charges found by perturbation theory with PBEsol+U, on the crystal as relaxed in that, with a U of 3.9 eV on Mn.", "The forces are those of the antiferromagnetic state that was calculated, at 0 K. Heat that the spins carry is left out, and so is their scattering of phonons. That scattering would lower the lattice's part, above all where the spins are disordered. In our test at 300 K, MnF₂, MnO and MnTe, and NiO and Fe₂O₃ with a U, came out at 0.7 to 1.4 times their measured conductivities, but Cr₂O₃ at 3.4 times.", "The strongest bonds set the cubic forces' share, which says little of a loosely held atom.", "The carriers' medians are weighted by the heat that each mode carries, and that of the free path needn't be the product of the other two. These medians follow whichever modes still carry the heat, so more scattering can raise them.", "Branches are counted from the lowest at each wavevector.", "The phonons' mesh has 4,335 wavevectors, and a listed mode's share of the heat is that of all its equivalent wavevectors together. The modes nearest Γ also stand for the longer waves that the mesh misses, so their shares, and those of the lowest frequencies, depend on the mesh. The four-phonon rates are sampled at random, so the lifetime and share of a mode that is scattered mostly that way can be far off.", "Tunnelling between branches is in the conductivity, and is left out of the shares of the heat and of the medians.", "The grains' walls are taken to scatter every phonon. The values by axis within one grain have the bulk crystal's tunnelling.", "The heat capacity and the diffusivity too are the vibrations' alone.", "Wavevectors q are in the reciprocal axes of the conventional cell.", "The remaining notes are on the crystal's structure and ground state.", "A real form can lie above another if it is made at high pressure or temperature. DFT can also misrank two forms, as r²SCAN puts rutile above anatase, and hcp Co above bcc.", "r²SCAN can choose the wrong magnetic order, or give one to a crystal that really has none."], "caution": "Some of these results are doubtful; see the notes after them.", "structure": {"cell": {"a": 3.325, "c": 14.279}, "sites": [["Mn", "3a", 0, 0, 0], ["C", "3b", 0, 0, 0.5], ["N", "6c", 0, 0, 0.4139]], "relaxed_in": "r²SCAN", "starting_structure": "a measured one from the Crystallography Open Database"}, "values": {"conductivity_W_per_m_K": 4.2, "conductivity_by_axis_W_per_m_K": {"a": 3.5, "b": 3.5, "c": 5.7}, "isotopically_pure_conductivity_W_per_m_K": 4.2, "conductivity_in_100_nm_grains_W_per_m_K": 3.7, "conductivity_by_axis_within_one_100_nm_grain_W_per_m_K": {"a": 3.1, "b": 3.1, "c": 4.8}, "frequency_below_which_heat_is_carried_in_100_nm_grains_cm-1": {"50%": 109, "90%": 241}, "percent_of_heat_by_the_lowest_three_branches_in_100_nm_grains": 84, "lattice_thermal_diffusivity_mm2_per_s": 1.4, "isochoric_heat_capacity_MJ_per_m3_K": 3.06, "heat_carriers": {"median_free_path_nm": 5.6, "median_speed_km_per_s": 3.6, "median_lifetime_ps": 1.5, "percent_of_heat_capacity_that_carries_half_the_heat": 2.1}, "frequency_below_which_heat_is_carried_cm-1": {"50%": 95, "90%": 229}, "percent_of_heat_by_frequency_cm-1": {"0 to 50": 20, "50 to 100": 33, "100 to 150": 22, "150 to 200": 12, "200 to 250": 6, "250 to 300": 4, "over 300": 4}, "percent_of_heat_by_branch": {"1": 23, "2": 33, "3": 31, "4": 3, "5": 3, "6": 2, "7 to 12": 5}, "modes_that_carry_the_most_heat": [{"branch": 3, "at": "q = (1/17, 0, 1/5)", "equivalent_wavevectors": 6, "frequency_cm-1": 54, "speed_km_per_s": 7.8, "lifetime_ps": 12, "percent_of_heat": 4.1}, {"branch": 3, "at": "q = (1/17, 0, 0)", "equivalent_wavevectors": 6, "frequency_cm-1": 42, "speed_km_per_s": 6.2, "lifetime_ps": 10, "percent_of_heat": 2.8}, {"branch": 2, "at": "q = (1/17, 1/17, 1/5)", "equivalent_wavevectors": 12, "frequency_cm-1": 46, "speed_km_per_s": 5.8, "lifetime_ps": 8.9, "percent_of_heat": 2.7}, {"branch": 3, "at": "q = (0, 0, 1/5)", "equivalent_wavevectors": 2, "frequency_cm-1": 47, "speed_km_per_s": 10.0, "lifetime_ps": 17, "percent_of_heat": 2.6}, {"branch": 3, "at": "q = (0, 1/17, 1/5)", "equivalent_wavevectors": 6, "frequency_cm-1": 55, "speed_km_per_s": 7.5, "lifetime_ps": 7.6, "percent_of_heat": 2.5}, {"branch": 2, "at": "q = (0, 2/17, 1/5)", "equivalent_wavevectors": 6, "frequency_cm-1": 48, "speed_km_per_s": 5.8, "lifetime_ps": 13, "percent_of_heat": 1.8}, {"branch": 1, "at": "q = (1/17, 2/17, 1/5)", "equivalent_wavevectors": 12, "frequency_cm-1": 56, "speed_km_per_s": 4.9, "lifetime_ps": 7.2, "percent_of_heat": 1.4}, {"branch": 3, "at": "q = (1/17, 1/17, 1/5)", "equivalent_wavevectors": 12, "frequency_cm-1": 77, "speed_km_per_s": 6.0, "lifetime_ps": 3.4, "percent_of_heat": 1.1}], "heat_capacity_weighted_anharmonic_linewidth_percent_of_frequency": 8.0, "that_linewidth_without_four_phonon_scattering_percent": 4.8, "cubic_forces_at_classical_thermal_displacements_percent_of_harmonic": 23, "four_phonon_percent_of_heat_carrying_phonons_scattering": 32, "tunnelling_percent_of_conductivity": 15}, "ground_state": {"method": "r²SCAN", "program": "dft", "energy_above_hull_meV_per_atom": 6, "magnetic_order": "antiferromagnetic"}, "notes_on_the_results": {"notes": ["The conductivity would be 71% higher without four-phonon scattering, and 1% lower in the relaxation-time approximation. The rise without four-phonon scattering is more than those collisions' share suggests, partly since it rests on modes with little other scattering, which are sampled coarsely.", "Our own correction for the longest sound waves, which phono3py's mesh samples poorly, gives 6% of the conductivity.", "Tunnelling isn't calculated again for the mean values without four-phonon scattering, with one isotope of each element and in grains, but is held at 0.64 W/(m K).", "By the fitted force constants, the lowest optical mode at Γ is 209 cm⁻¹, moving the atoms mostly perpendicular to c, with 42% of its kinetic energy on Mn, 36% on N and 22% on C; and the lowest mode of the waves that double the cell, at q = (0, 0, 3/2), is 52 cm⁻¹, moving the atoms mostly perpendicular to c, with 68% of its kinetic energy on Mn and 32% on N.", "At 600 K its phonons are strongly damped. Heat then also shifts their frequencies, which is left out, and can change the value by a third or more.", "A separate calculation of its harmonic spectrum, by frozen waves, found no imaginary mode at its own wavevectors.", "The remaining notes are on the crystal's structure and ground state.", "The crystal lies 6 meV per atom above another structure of this formula, one from our own calculations in space group P6_3/mmc.", "Without a U, the gap in r²SCAN of a compound with moments on an open d shell can be several times too narrow."]}, "run_times": {"this_property": ["Drawing of randomly displaced supercells: 1 s on 4 vCPUs (AMD EPYC).", "r²SCAN single point, 60 runs (spin-polarised): from 7 s (32 atoms, 12 k-points) to 26 s (40 atoms, 12 k-points) on 16 vCPUs, summing to 13 min.", "r²SCAN single point, 22 runs (spin-polarised): from 14 s (24 atoms, 18 k-points) to 20 s (24 atoms, 16 k-points) on 4 vCPUs (AMD EPYC), summing to 6.6 min.", "PBEsol+U single point, 2 runs (8 atoms, spin-polarised): 5 s (98 k-points) and 8 s (432 k-points) on 4 vCPUs (AMD EPYC).", "PBEsol+U relaxation (8 atoms, 98 k-points, spin-polarised, 6 steps): 8 s on 4 vCPUs (AMD EPYC).", "PBEsol+U single point with band energies, 2 runs (8 atoms, 432 k-points, spin-polarised): 8 s (bands at 31 k-points) and 13 s (bands at 89 k-points) on 4 vCPUs (AMD EPYC).", "PBEsol+U DFPT permittivity and Born charges with their ground state (8 atoms, 98 k-points, 128-point k-mesh for the field's response in a reduced basis, 864-point k-mesh for the sum of the electric susceptibility, spin-polarised): 3.3 min on 4 vCPUs (AMD EPYC).", "phono3py and FourPhonon, phonon Boltzmann transport with three-phonon scattering and randomly sampled four-phonon processes, after a fit of force constants to given forces (4 atoms, 4,335 three-phonon q-points): 5.6 min on 16 vCPUs (AMD EPYC).", "Together these used 5.6 vCPU-hours."]}}